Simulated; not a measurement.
{"formula": "Zn2MoO4(TeO3)", "space_group": "P2_1", "property": "electric field gradients and quadrupole couplings", "method": {"name": "r²SCAN", "program": "dft", "known_error": "In our tests on 74 crystals, 83 quadrupole couplings of various elements lay typically 10% from the measured ones, and within 25% four times in five, though small ones can be far off."}, "notes": ["The gradients are for atoms at rest. Vzz is the tensor's principal value of largest size. A coupling is the size of eQVzz/h, for the isotope's tabulated quadrupole moment Q (Stone, IAEA, INDC(NDS)-0833, 2021). A site's number counts its element's sites in the structure's order.", "Spin–orbit coupling is left out, which can move the gradients at and beside Te. In our tests it moved some heavy elements' by next to nothing, and Bi's in Bi₂Se₃ by over half.", "The remaining notes are on the crystal's structure and ground state.", "In a wide-gap oxide of Ti, V, Nb, Ta, Mo or W, the gap in r²SCAN is typically 0 to 15% below the measured edge of absorption, by our tests."], "caution": "Some of these results are doubtful; see the notes after them.", "structure": {"cell": {"a": 5.163, "b": 8.43, "c": 7.267, "beta": 99.53}, "sites": [["Zn", "2a", 0.0233, 0, 0.2616], ["Zn", "2a", 0.4476, 0.176, 0.9859], ["Mo", "2a", 0.4227, 0.67, 0.4832], ["Te", "2a", 0.0141, 0.8886, 0.8574], ["O", "2a", 0.1882, 0.346, 0.954], ["O", "2a", 0.2057, 0.6972, 0.8689], ["O", "2a", 0.2212, 0.5204, 0.5522], ["O", "2a", 0.2454, 0.8484, 0.4473], ["O", "2a", 0.2522, 0.9891, 0.0487], ["O", "2a", 0.2872, 0.1935, 0.3453], ["O", "2a", 0.4966, 0.1096, 0.7337]], "relaxed_in": "r²SCAN", "starting_structure": "a measured one from the Crystallography Open Database"}, "values": {"sites": {"Zn1": {"Vzz_1e21_V_per_m2": -3.35, "asymmetry": 0.91, "Vzz_axis": "towards a neighbouring O", "isotope": "67Zn", "quadrupole_coupling_size_MHz": 9.88, "highest_NQR_line_MHz": 2.65}, "Zn2": {"Vzz_1e21_V_per_m2": 4.07, "asymmetry": 0.88, "Vzz_axis": "at 73° to its shortest bond (to O)", "isotope": "67Zn", "quadrupole_coupling_size_MHz": 12.0, "highest_NQR_line_MHz": 3.24}, "Mo": {"Vzz_1e21_V_per_m2": 3.74, "asymmetry": 0.97, "isotope": "95Mo", "quadrupole_coupling_size_MHz": 1.99, "highest_NQR_line_MHz": 0.529}, "Te": {"Vzz_1e21_V_per_m2": -47.5, "asymmetry": 0.1}, "O1": {"Vzz_1e21_V_per_m2": 10.2, "asymmetry": 0.87, "isotope": "17O", "quadrupole_coupling_size_MHz": 6.28, "highest_NQR_line_MHz": 1.7}, "O2": {"Vzz_1e21_V_per_m2": 10.3, "asymmetry": 0.69, "isotope": "17O", "quadrupole_coupling_size_MHz": 6.36, "highest_NQR_line_MHz": 1.77}, "O3": {"Vzz_1e21_V_per_m2": 3.72, "asymmetry": 0.15, "isotope": "17O", "quadrupole_coupling_size_MHz": 2.3, "highest_NQR_line_MHz": 0.687}, "O4": {"Vzz_1e21_V_per_m2": 3.28, "asymmetry": 0.49, "isotope": "17O", "quadrupole_coupling_size_MHz": 2.03, "highest_NQR_line_MHz": 0.584}, "O5": {"Vzz_1e21_V_per_m2": 8.43, "asymmetry": 0.75, "isotope": "17O", "quadrupole_coupling_size_MHz": 5.22, "highest_NQR_line_MHz": 1.44}, "O6": {"Vzz_1e21_V_per_m2": -3.06, "asymmetry": 0.93, "isotope": "17O", "quadrupole_coupling_size_MHz": 1.9, "highest_NQR_line_MHz": 0.507}, "O7": {"Vzz_1e21_V_per_m2": 3.69, "asymmetry": 0.09, "isotope": "17O", "quadrupole_coupling_size_MHz": 2.29, "highest_NQR_line_MHz": 0.685}}}, "ground_state": {"method": "r²SCAN", "program": "dft", "energy_above_hull_meV_per_atom": 0, "magnetic_order": "none"}, "notes_on_the_results": {"notes": ["Where the asymmetry is near 1, Vzz's sign and axis say little."]}, "run_times": {"this_property": ["r²SCAN single point with electric field gradients (22 atoms, 120 k-points): 13 s on 16 vCPUs (AMD EPYC)."]}}